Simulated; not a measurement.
{"formula": "KSrF3", "space_group": "Pnma", "property": "spin–orbit splittings at the band edges", "method": {"name": "r²SCAN with spin–orbit coupling", "program": "dft", "known_error": "In our tests on 11 semiconductors with no atom heavier than tellurium, r²SCAN's split-off energies were typically 5% under the measured ones (in Carrier and Wei, arXiv:cond-mat/0403409), while its gaps are usually too narrow, and its spin splittings have had only one test against measurement (Sakano et al., arXiv:1205.3005)."}, "notes": ["The bands, and so the gap, were made self-consistent with spin–orbit coupling, with no atom moved.", "The crystal has an inversion, which with time reversal keeps every level twofold, so no band's spins are split.", "The remaining notes are on the crystal's structure and ground state.", "The gap of a halide in r²SCAN is typically 25 to 35% too narrow, by our tests."], "values": {"r²SCAN_gap_without_the_coupling_eV": 7.14, "r²SCAN_gap_with_the_coupling_eV": 7.12, "valence_top_at": "Γ", "conduction_bottom_at": "Γ", "valence_spin_splitting_meV": 0, "valence_spin_splitting_coefficient_α_eV_Å": 0, "conduction_spin_splitting_meV": 0, "conduction_spin_splitting_coefficient_α_eV_Å": 0}, "structure": {"cell": {"a": 6.573, "b": 9.043, "c": 6.351}, "sites": [["K", "4c", 0.0546, 0.25, 0.4804], ["Sr", "4a", 0, 0, 0], ["F", "4c", 0.443, 0.25, 0.6203], ["F", "8d", 0.2041, 0.5655, 0.701]], "relaxed_in": "r²SCAN", "starting_structure": "a guess, made by putting other elements into another crystal's structure, and relaxing or resizing it with learned potentials"}, "ground_state": {"method": "r²SCAN", "program": "dft", "energy_above_hull_meV_per_atom": 63, "magnetic_order": "none"}, "notes_on_the_results": {"notes": ["Without the coupling, neither edge is a threefold level that lies clear of the other bands, so no split-off energy is given."]}, "run_times": {"this_property": ["r²SCAN+SOC single point with band energies (20 atoms, 24 k-points, with a search for the band edges over many further k-points): 13 s on 16 vCPUs (Intel Xeon)."]}}